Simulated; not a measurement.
{"formula": "TlCeNiSe3", "space_group": "P2_1/m", "property": "band gap", "method": {"name": "HSE06, without phonons or spin–orbit coupling", "program": "dft", "known_error": "In our tests HSE06 left no gap in two magnets that are measured to have one of about 1 eV or more."}, "notes": ["The calculation keeps the crystal's symmetry, so it could miss a gap that needs orbitals or charges to order, or atoms to pair.", "The remaining notes are on the crystal's structure and ground state.", "r²SCAN leaves the 4f electron of trivalent Ce at the Fermi level, which can make an insulator a metal. A partly filled 4f shell has several states in r²SCAN, and a calculation can end in one that is up to 0.1 eV per atom above the lowest.", "Without a U, r²SCAN+rVV10 can turn an insulating sulfide or selenide with moments into a metal, as r²SCAN did GaV₄S₈ in our tests, though most such metals had no gap in HSE06 either.", "r²SCAN+rVV10 can give a metal moments that are too large, or that the real one lacks, and can choose the wrong order."], "caution": "Some of these results are doubtful; see the notes after them.", "structure": {"cell": {"a": 9.112, "b": 4.119, "c": 9.228, "beta": 105.29}, "sites": [["Tl", "2e", 0.1894, 0.25, 0.2206], ["Ce", "2e", 0.6743, 0.25, 0.1627], ["Ni", "2e", 0.0806, 0.25, 0.585], ["Se", "2e", 0.1089, 0.25, 0.8538], ["Se", "2e", 0.5511, 0.25, 0.8346], ["Se", "2e", 0.8116, 0.25, 0.4838]], "relaxed_in": "r²SCAN+rVV10", "starting_structure": "a calculated one from the Alexandria database"}, "values": {"band_gap_eV": 0.0}, "ground_state": {"method": "r²SCAN+rVV10", "program": "dft", "energy_above_hull_meV_per_atom": 86, "band_gap_eV": 0.0, "magnetic_order": "antiferromagnetic", "kind_of_order_is_decided_in_this_method": false}, "notes_on_the_results": {"notes": ["HSE06's state is the lower of two that were found with the d or f orbitals filled differently, by 2 meV per atom.", "The remaining notes are on the crystal's structure and ground state.", "The magnetic order is undecided, since the lowest states are too close to rank with confidence.", "The ground state leaves out spin–orbit coupling, which would change its few states at the Fermi level.", "A further run with spin–orbit coupling ended with markedly other moments than the ground state's, which may or may not be the coupling's doing."]}, "run_times": {"this_property": ["HSE06 single point with band energies, 2 runs (24 atoms, 24 k-points, bands at 8 k-points, spin-polarised): 38 min to 7.3 h each on 32 vCPUs.", "PBEsol+U single point, 2 runs (24 atoms, 6 k-points, spin-polarised): 46 s to 11 min each on 4 vCPUs (AMD EPYC).", "PBEsol+U search for the lowest filling of the orbitals (24 atoms, 6 k-points, spin-polarised, light settings): 6.0 min on 4 vCPUs (AMD EPYC).", "Together these used 254 vCPU-hours."]}}